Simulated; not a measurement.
{"formula": "BaSr2O3", "space_group": "P-3m1", "property": "point defect", "of": {"defect": "interstitial Sr"}, "method": {"name": "DD-RSH-CAM supercell at one k-point, with the atoms held where r²SCAN left them after a search in PBEsol, and corrected for its size", "program": "VASP 6.6.1, with our DFT code for the band gap and the permittivities, and pydefect 0.10.1 for the correction", "known_error": "This sort of defect wasn't checked systematically, but donors' levels deeper than 0.1 eV were 0.4 eV from measured ones on average, and anion vacancies' 0.2 eV."}, "notes": ["Charges from +2 to 0 were calculated, in a supercell of 54 atoms whose images lie 11.2 Å apart. There, at one mean-value k-point, away from Γ, VASP relaxed seven defect structures with PBEsol, and then, with r²SCAN, the best at each charge that the defect held. A relaxation stops, often at its first step in the second functional, once it is predicted to gain under 4 meV more in the first or 8 meV in the second, and that gain is counted. One that runs out of steps may have up to 50 meV left. The size correction (after Kumagai and Oba) uses a static permittivity of 23 to 25 by axis.", "Only its likeliest places were calculated, so a lower one may have been missed.", "The remaining notes are on the crystal's structure and ground state.", "The gap in r²SCAN is typically 20 to 30% too narrow, by our tests."], "caution": "Some of these results are doubtful; see the notes after them.", "values": {"stable_charges": null, "transition_levels": null}, "structure": {"cell": {"a": 3.731, "c": 9.195}, "sites": [["Ba", "1a", 0, 0, 0], ["Sr", "2d", "1/3", "2/3", 0.3404], ["O", "1b", 0, 0, 0.5], ["O", "2d", "1/3", "2/3", 0.8189]], "relaxed_in": "r²SCAN", "starting_structure": "a calculated one from the Open Quantum Materials Database"}, "ground_state": {"method": "r²SCAN", "program": "our DFT code", "energy_above_hull_meV_per_atom": 20, "magnetic_order": "none"}, "notes_on_the_results": {"notes": ["VASP then ran DD-RSH-CAM on three of the defect's structures and on the perfect cell, with the atoms held. Those are the states that were stable in r²SCAN or might become so, and the hybrid hasn't tested any other charge. The valence-band top is the perfect cell's highest level, moved by r²SCAN's step from its k-point to the true top, and the gap of 5.6 eV is DD-RSH-CAM's by our DFT code. DD-RSH-CAM's share of exact exchange falls from 100% at short range to 27% at long range, which is the inverse of the crystal's electronic permittivity, and is half way between at 0.3 Å.", "Its levels in DD-RSH-CAM aren't settled, since at a charge of +1 a carrier has a wide orbital, which in so small a cell gains up to 0.5 eV too much by exchange with itself.", "Counting from the valence-band top, the study from r²SCAN's energies, in HSE06's gap of 4.2 eV, has (+2/+1) shallow, about 0.048 eV from the conduction-band bottom by a hydrogen-like model; (+1/0) shallow, about 0.012 eV from the conduction-band bottom by a hydrogen-like model.", "These further numbers aren't settled. By DD-RSH-CAM's own states, at +2, +1 and 0, (+2/+1) lies 0.71 eV below the conduction-band bottom. The energy of so spread an electron depends on the cell. At its one k-point, the perfect crystal's lowest empty level lies 0.20 eV above the conduction-band bottom, and the electron gains up to 0.48 eV by exchange with itself."]}, "run_times": {"this_property": ["Our DFT code, r²SCAN DFPT permittivity and Born charges with their ground state (6 atoms, 72 k-points, further k-points of its own for the field's response): 12 s on 4 vCPUs (Intel Xeon 6975P-C).", "Our DFT code, RPA@r²SCAN dielectric matrix at one q-point with its ground state (6 atoms, 9 k-points, 995 empty bands, 150 eV screening cutoff): 9 s on 16 vCPUs (Intel Xeon).", "Our DFT code, DD-RSH-CAM single point (6 atoms, 50 k-points): 9 s on 16 vCPUs (Intel Xeon).", "Our DFT code, DD-RSH-CAM's screened stand-in single point with band energies (6 atoms, 50 k-points, bands at 1 k-point): 16 s on 16 vCPUs (AMD EPYC).", "Our DFT code, r²SCAN single point (6 atoms, 72 k-points): 3 s on 4 vCPUs (Intel Xeon 6975P-C).", "Our DFT code, HSE06 single point with band energies (6 atoms, 50 k-points, bands at 1 k-point): 14 s on 16 vCPUs (AMD EPYC).", "Our DFT code, r²SCAN single point with band energies (6 atoms, 243 k-points, bands at 4 k-points): 5 s on 4 vCPUs (Intel Xeon 6975P-C).", "Our DFT code, r²SCAN DFPT Γ-point phonons, permittivity and Born charges with their ground state (6 atoms, 72 k-points, further k-points of its own for the field's response): 23 s on 4 vCPUs (Intel Xeon Platinum 8488C).", "pydefect, finite-size charge corrections, 8 runs: 2 to 3 s each on 4 vCPUs, summing to 19 s.", "Its runs, timed or not, include those on the perfect crystal, and the semilocal search for the defect's structures."]}}